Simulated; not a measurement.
{"material": "Hf0.5Zr0.5O2 with Ti on 12.5% of the cation sites, stress-free", "series": ["Hf0.5Zr0.5O2 with 4 X on cation sites, in a cell of 32 formula units, stress-free: the element X changes", "Hf0.5Zr0.5O2 with n Ti on cation sites, in a cell of 32 formula units, stress-free: the number n changes", "Fluorite oxides with 4 Ti on cation sites, in a cell of 32 formula units, stress-free: the host changes"], "method": "Plane-wave PAW DFT in our DFT code, with static nuclei, in a neutral periodic cell of 32 formula units, Hf14Zr14Ti4O64. Structures were searched with the learned potential PET-MAD, which also proposed the steps, and relaxed on r²SCAN+rVV10's forces at the k-point (¼, ¼, ¼). Values in r²SCAN, PBEsol and LDA are each relaxed again in that functional, on its own lattice, and HSE06's are single points on the r²SCAN+rVV10 structures. Energies, gaps and charges are taken on four k-points that include Γ, after a search for lower electronic states, which also tries spin in the main method, and in the others if the gap is narrow. A gap is between the last filled and the first empty level there, a defect's included. The smooth cutoff is centred at 570 eV, or 510 eV in HSE06. The cell's edges are free and its angles held, but for the monoclinic phase's own. The polar phase's long axis is a, its polar and spacer layers alternate along b, and its polar axis is c. Space groups are those of the pure oxides. Each phase was tested for a plateau by relaxing its atoms further, towards 0.001 eV/Å, and then its cell if they moved, and any fall of over 0.5 meV per formula unit was kept. The cations are in one fixed quasi-random arrangement. Coordinations are Hoppe's effective ones, with their weighted bond lengths. The search for the tetragonal phase leans against forms in which Hf and Zr lose their eighth bond, and of two searches for a sevenfold phase, one that keeps it whole is preferred to one that half collapses. Two cells' levels are lined up by the mean electrostatic potential at their O atoms. There is no vibrational, surface or interface energy.", "known_errors": ["The checks against measurements give mean differences, for r²SCAN+rVV10 unless another method is named. Our marks were set beforehand. A value's is in brackets, and changes between compositions or stresses have to be within 50% of their size, with 80% going the right way.", "The polar phase's lattice constants, against measured ones of HfO2 with Ce, Y or Zr and of ZrO2: 0.6% off on 16 values (mark 1%). This met our marks.", "The HSE06 gap, against a film of Hf0.5Zr0.5O2: 6% too high on 1 value (mark 10%). This met our marks.", "The tetragonal phase's energy over the monoclinic's at 0 K, against the heats of that change in hot HfO2 and ZrO2: 28% too high on 2 values (mark 30%); the change is 98% off. This missed our marks.", "Whether the dopants with which one lab found a high remanent polarisation (Y, La, Sr, Ba, Nd, Sm and Er) favour polar over monoclinic HfO2, at 6.25%, more than those with a low one (Al, Ga, In, Mg, Co and Ni): 42 of 42 pairs go the right way. This met our marks. The order within either group wasn't tested.", "Which way HfO2's phases move with more Y, Sr, Ba, Mg or Ce, against experiment: 5 of 6 go the right way. This met our marks. The wrong one is Mg's.", "Other dopants weren't checked, nor the effects of vacancies or strain.", "VASP's r²SCAN+rVV10 differs by 6% on 23 energies (of 36 meV per formula unit on average).", "In undoped crystals, on 33 energies (of 47 meV per formula unit on average), the differences from the RPA are 6% for r²SCAN+rVV10, 33% for r²SCAN, 13% for PBEsol, 35% for LDA and 50% for HSE06.", "A doped cell's stress-free phases are searched twice, the second time harder. So a lower form may remain.", "Another quasi-random arrangement of the dopants changed 84 energies between phases by 24% on average, and 28 meV per formula unit at most."], "doubts": ["Some of these results are doubtful; see the notes after them."], "energy_over_the_polar_phase_meV_per_formula_unit": {"monoclinic (P2₁/c)": {"r²SCAN+rVV10": -44.3, "r²SCAN": -59.0, "PBEsol": -62.4, "LDA": -51.2, "HSE06": -69.3, "methods_agree_on_the_sign": "yes"}, "antipolar orthorhombic (Pbca)": {"r²SCAN+rVV10": -11.1, "PBEsol": -9.2, "LDA": -12.6, "HSE06": -1.2, "methods_agree_on_the_sign": "too close to tell"}, "tetragonal (P4₂/nmc)": {"r²SCAN+rVV10": 25.5, "PBEsol": 25.5, "LDA": 28.6, "HSE06": 14.6, "methods_agree_on_the_sign": "yes among these, but there is no value in r²SCAN"}, "non-polar orthorhombic (Pbcn)": {"r²SCAN+rVV10": 41.7, "PBEsol": 44.0, "HSE06": -21.2, "methods_agree_on_the_sign": "no among these, but there is no value in LDA"}}, "lowest_of_these": {"r²SCAN+rVV10": "monoclinic", "r²SCAN": "monoclinic", "PBEsol": "monoclinic", "LDA": "monoclinic", "HSE06": "monoclinic"}, "r²SCAN+rVV10_over_the_polar_phase_in_two_other_quasi_random_arrangements_searched_once_meV_per_formula_unit": [{"monoclinic": -47.1, "antipolar": -11.1, "tetragonal": 24.1, "Pbcn": 44.2}, {"monoclinic": -45.0, "antipolar": -11.6, "tetragonal": 20.1, "Pbcn": 43.4}], "changes": {"from": "Hf0.5Zr0.5O2, stress-free", "the monoclinic (P2₁/c) phase's energy over the polar phase's, in meV per formula unit": {"PBEsol": -6.0, "LDA": -7.0, "HSE06": -3.7, "methods_agree_on_the_sign": "yes"}, "the antipolar orthorhombic (Pbca) phase's energy over the polar phase's, in meV per formula unit": {"r²SCAN+rVV10": 5.7, "PBEsol": 4.8, "HSE06": 9.3, "methods_agree_on_the_sign": "yes"}, "the tetragonal (P4₂/nmc) phase's energy over the polar phase's, in meV per formula unit": {"r²SCAN+rVV10": -28.4, "PBEsol": -25.0, "LDA": -10.6, "HSE06": -39.6, "methods_agree_on_the_sign": "yes among these, but there is no value in r²SCAN"}, "the non-polar orthorhombic (Pbcn) phase's energy over the polar phase's, in meV per formula unit": {"r²SCAN+rVV10": -46.6, "PBEsol": -41.5, "HSE06": -40.7, "methods_agree_on_the_sign": "yes among these, but there is no value in LDA"}, "the polar phase's gap, in eV": {"r²SCAN+rVV10": -1.25, "r²SCAN": -1.24, "PBEsol": -1.08, "LDA": -1.08, "HSE06": -1.12, "methods_agree_on_the_sign": "yes"}, "the polar phase's last filled and first empty levels, in eV": {"HSE06": [0.05, -1.06]}}, "phases": {"polar orthorhombic (Pca2₁)": {"search": "PET-MAD relaxed 51 starts, of which 51 kept this phase, and r²SCAN+rVV10 refined 2.", "r²SCAN+rVV10": {"a_b_c_A": [5.236, 4.996, 5.036], "volume_per_cation_site_A3": 32.93, "by_element": {"Ti": {"coordination": 6.0, "bond_A": 2.012, "bader_charge_e": 2.36}, "Hf": {"coordination": 6.7, "bond_A": 2.126, "bader_charge_e": 2.73}, "Zr": {"coordination": 6.7, "bond_A": 2.14, "bader_charge_e": 2.69}, "O": {"bond_A": 2.114, "bader_charge_e": -1.33}}, "mean_anion_shifts_from_fluorite_A": {"tetragonal_along_a": 0.366, "polar_along_c": 0.276, "antipolar_along_c": 0.281}, "rms_shift_from_the_pure_phase_A": 0.08}, "r²SCAN": {"a_b_c_A": [5.266, 5.009, 5.054]}, "PBEsol": {"a_b_c_A": [5.225, 4.992, 5.029]}, "LDA": {"a_b_c_A": [5.171, 4.953, 4.983]}, "gap_eV": {"r²SCAN+rVV10": 3.33, "r²SCAN": 3.34, "PBEsol": 2.95, "LDA": 2.97, "HSE06": 4.6}}, "monoclinic (P2₁/c)": {"search": "PET-MAD relaxed 51 starts, of which 51 kept this phase, and r²SCAN+rVV10 refined 2.", "r²SCAN+rVV10": {"a_b_c_A": [5.252, 5.069, 5.17], "angles_deg": [90.0, 90.0, 99.2], "volume_per_cation_site_A3": 33.97, "by_element": {"Ti": {"coordination": 6.0, "bond_A": 2.017, "bader_charge_e": 2.35}, "Hf": {"coordination": 6.8, "bond_A": 2.124, "bader_charge_e": 2.72}, "Zr": {"coordination": 6.7, "bond_A": 2.134, "bader_charge_e": 2.68}, "O": {"coordination": 3.4, "bond_A": 2.115, "bader_charge_e": -1.33}}}, "r²SCAN": {"a_b_c_A": [5.289, 5.093, 5.167], "angles_deg": [90.0, 90.0, 99.4]}, "PBEsol": {"a_b_c_A": [5.257, 5.072, 5.159], "angles_deg": [90.0, 90.0, 99.6]}, "LDA": {"a_b_c_A": [5.198, 5.025, 5.126], "angles_deg": [90.0, 90.0, 99.6]}, "gap_eV": {"r²SCAN+rVV10": 3.34, "r²SCAN": 3.32, "PBEsol": 2.95, "LDA": 2.99, "HSE06": 4.6}, "last_filled_and_first_empty_levels'_shifts_from_the_polar_phase_eV": {"HSE06": [0.03, 0.03]}}, "antipolar orthorhombic (Pbca)": {"search": "PET-MAD relaxed 51 starts, of which 51 kept this phase, and r²SCAN+rVV10 refined 2.", "r²SCAN+rVV10": {"a_b_c_A": [5.205, 4.971, 5.035], "volume_per_cation_site_A3": 32.57, "by_element": {"Ti": {"coordination": 6.5, "bond_A": 2.042, "bader_charge_e": 2.36}, "Hf": {"coordination": 6.9, "bond_A": 2.13, "bader_charge_e": 2.73}, "Zr": {"coordination": 6.8, "bond_A": 2.143, "bader_charge_e": 2.69}, "O": {"coordination": 3.4, "bond_A": 2.119, "bader_charge_e": -1.33}}}, "r²SCAN": {"a_b_c_A": [5.214, 4.985, 5.05]}, "PBEsol": {"a_b_c_A": [5.199, 4.966, 5.028]}, "LDA": {"a_b_c_A": [5.159, 4.926, 4.984]}, "gap_eV": {"r²SCAN+rVV10": 3.34, "r²SCAN": 3.31, "PBEsol": 2.94, "LDA": 2.98, "HSE06": 4.59}, "last_filled_and_first_empty_levels'_shifts_from_the_polar_phase_eV": {"HSE06": [-0.1, -0.11]}}, "tetragonal (P4₂/nmc)": {"search": "PET-MAD relaxed 67 starts, of which 67 kept this phase, and r²SCAN+rVV10 refined 9.", "r²SCAN+rVV10": {"a_b_c_A": [5.226, 5.044, 5.047], "volume_per_cation_site_A3": 33.26, "by_element": {"Ti": {"coordination": 4.8, "bond_A": 1.914, "bader_charge_e": 2.34}, "Hf": {"coordination": 6.3, "bond_A": 2.118, "bader_charge_e": 2.73}, "Zr": {"coordination": 6.5, "bond_A": 2.141, "bader_charge_e": 2.7}, "O": {"coordination": 3.0, "bond_A": 2.095, "bader_charge_e": -1.33}}, "rms_shift_from_the_pure_phase_A": 0.25, "share_of_Hf_and_Zr_with_eight_bonds_of_those_that_vacancies_allow": 0.68}, "PBEsol": {"a_b_c_A": [5.212, 5.039, 5.042]}, "LDA": {"a_b_c_A": [5.142, 4.995, 5.006]}, "gap_eV": {"r²SCAN+rVV10": 3.57, "PBEsol": 3.13, "LDA": 3.1, "HSE06": 4.87}, "last_filled_and_first_empty_levels'_shifts_from_the_polar_phase_eV": {"HSE06": [-0.11, 0.15]}}, "non-polar orthorhombic (Pbcn)": {"search": "PET-MAD relaxed 51 starts, of which 51 kept this phase, and r²SCAN+rVV10 refined 2.", "r²SCAN+rVV10": {"a_b_c_A": [5.634, 4.914, 5.155], "volume_per_cation_site_A3": 35.68, "by_element": {"Ti": {"coordination": 5.6, "bond_A": 1.964, "bader_charge_e": 2.38}, "Hf": {"coordination": 5.8, "bond_A": 2.077, "bader_charge_e": 2.73}, "Zr": {"coordination": 5.8, "bond_A": 2.094, "bader_charge_e": 2.7}, "O": {"coordination": 2.8, "bond_A": 2.066, "bader_charge_e": -1.34}}}, "r²SCAN": {"a_b_c_A": [5.691, 4.903, 5.182]}, "PBEsol": {"a_b_c_A": [5.651, 4.903, 5.153]}, "gap_eV": {"r²SCAN+rVV10": 3.79, "r²SCAN": 3.77, "PBEsol": 3.41, "HSE06": 5.08}, "last_filled_and_first_empty_levels'_shifts_from_the_polar_phase_eV": {"HSE06": [-0.37, 0.11]}}}, "r²SCAN+rVV10_structure_of_the_polar_phase": {"cell_A": [[10.472, 0.0, 0.0], [0.0, 9.993, 0.0], [0.0, 0.0, 10.072]], "fractional_positions": {"Ti": "0.0207 0.0042 0.0027; 0.2298 0.5083 0.2524; 0.5243 0.5015 0.5075; 0.4829 0.7411 0.7432", "Hf": "0.0168 0.0096 0.4990; 0.9834 0.2391 0.7515; 0.0148 0.5078 0.4984; 0.9854 0.7428 0.2514; 0.2644 0.2461 0.5018; 0.2666 0.7369 0.4954; 0.4855 0.2494 0.2532; 0.4833 0.2413 0.7513; 0.5163 0.5139 0.9941; 0.4807 0.7362 0.2487; 0.7333 0.0081 0.7535; 0.7660 0.2406 0.9981; 0.7660 0.2399 0.5016; 0.7654 0.7457 0.0021", "Zr": "0.9851 0.2402 0.2469; 0.0170 0.5103 0.0026; 0.9855 0.7430 0.7489; 0.2357 0.0101 0.2493; 0.2350 0.0048 0.7525; 0.2631 0.2451 0.0014; 0.2362 0.5096 0.7461; 0.2689 0.7397 0.9960; 0.5119 0.0066 0.0025; 0.5130 0.0076 0.4989; 0.7343 0.0094 0.2473; 0.7324 0.5082 0.2511; 0.7347 0.5116 0.7495; 0.7618 0.7414 0.5011", "O": "0.1349 0.1452 0.1265; 0.1163 0.1466 0.3775; 0.1350 0.1457 0.6274; 0.1090 0.1392 0.8807; 0.0686 0.4132 0.1839; 0.1844 0.4132 0.4257; 0.0661 0.4085 0.6771; 0.1835 0.4120 0.9271; 0.1408 0.6417 0.1308; 0.1118 0.6436 0.3757; 0.1348 0.6446 0.6238; 0.1167 0.6480 0.8766; 0.0650 0.9123 0.1740; 0.1828 0.9085 0.4273; 0.0680 0.9103 0.6777; 0.1805 0.9137 0.9357; 0.3857 0.1172 0.1287; 0.3657 0.1148 0.3778; 0.3841 0.1040 0.6278; 0.3628 0.1094 0.8775; 0.3128 0.3551 0.1895; 0.4375 0.3537 0.4390; 0.3158 0.3384 0.6817; 0.4330 0.3436 0.9294; 0.3862 0.6083 0.1167; 0.3513 0.6077 0.3598; 0.3940 0.6059 0.6134; 0.3706 0.6071 0.8651; 0.3213 0.8469 0.1708; 0.4294 0.8413 0.4244; 0.3192 0.8321 0.6815; 0.4340 0.8414 0.9166; 0.6344 0.1483 0.1267; 0.6149 0.1492 0.3771; 0.6329 0.1396 0.6277; 0.6129 0.1450 0.8766; 0.5656 0.4129 0.1769; 0.6815 0.4119 0.4362; 0.5654 0.4098 0.6747; 0.6836 0.4130 0.9291; 0.6347 0.6475 0.1245; 0.6054 0.6370 0.3794; 0.6322 0.6426 0.6255; 0.6125 0.6535 0.8702; 0.5648 0.9099 0.1822; 0.6818 0.9114 0.4318; 0.5632 0.8963 0.6832; 0.6852 0.9152 0.9360; 0.8890 0.1019 0.1170; 0.8663 0.1055 0.3734; 0.8838 0.1039 0.6237; 0.8623 0.1090 0.8715; 0.8161 0.3390 0.1792; 0.9305 0.3404 0.4299; 0.8149 0.3383 0.6813; 0.9334 0.3429 0.9299; 0.8855 0.6085 0.1265; 0.8632 0.6071 0.3760; 0.8850 0.6055 0.6254; 0.8658 0.6142 0.8771; 0.8148 0.8379 0.1844; 0.9333 0.8413 0.4310; 0.8156 0.8398 0.6844; 0.9370 0.8548 0.9367"}}, "notes_on_the_results": {"doubts": ["The cell that is listed as tetragonal is so only on average. It has distorted with the cell's own period, and only 68% of the Hf and Zr that could have eight bonds keep them. An undistorted tetragonal phase would lie higher.", "In r²SCAN, the tetragonal phase relaxed to a structure nearer to the polar phase. It ended 0.15 Å rms from the pure polar phase, with 0 atoms over 0.7 Å from its sites, and 19% of the way to the Pbcn phase.", "In LDA, the Pbcn phase relaxed to a structure nearer to the polar phase. It ended 0.07 Å rms from the pure polar phase, with 0 atoms over 0.7 Å from its sites, and 1% of the way to the antipolar phase."]}, "run_times": ["one phase's search with PET-MAD, and its r²SCAN+rVV10 relaxations in our DFT code, 15 runs (96 atoms): 168 to 444 s each on 4 vCPUs (AMD EPYC).", "one phase's search with PET-MAD, and its r²SCAN+rVV10 relaxations in our DFT code, 5 runs (96 atoms): 168 to 699 s each on 8 vCPUs (AMD EPYC).", "tighter r²SCAN+rVV10 relaxations of the phases in our DFT code, 15 runs (96 atoms): 43 to 275 s each on 8 vCPUs (AMD EPYC, Intel Xeon).", "r²SCAN+rVV10 single points in our DFT code, with a search for lower electronic states and Bader charges (96 atoms): 1,109 s on 8 vCPUs (AMD EPYC).", "the phases, bands and saddle relaxed again in r²SCAN, in our DFT code, with steps from PET-MAD (96 atoms): 3,096 s on 4 vCPUs (AMD EPYC).", "tighter r²SCAN relaxations of the phases in our DFT code (96 atoms): 454 s on 8 vCPUs (Intel Xeon).", "r²SCAN single points in our DFT code, with a search for lower electronic states (96 atoms): 461 s on 8 vCPUs (AMD EPYC).", "the phases, bands and saddle relaxed again in PBEsol, in our DFT code, with steps from PET-MAD (96 atoms): 1,389 s on 4 vCPUs (AMD EPYC).", "tighter PBEsol relaxations of the phases in our DFT code (96 atoms): 194 s on 8 vCPUs (AMD EPYC).", "PBEsol single points in our DFT code, with a search for lower electronic states (96 atoms): 127 s on 8 vCPUs (AMD EPYC).", "the phases, bands and saddle relaxed again in LDA, in our DFT code, with steps from PET-MAD (96 atoms): 2,442 s on 4 vCPUs (AMD EPYC).", "tighter LDA relaxations of the phases in our DFT code (96 atoms): 1,422 s on 8 vCPUs (Intel Xeon).", "LDA single points in our DFT code, with a search for lower electronic states (96 atoms): 113 s on 8 vCPUs (AMD EPYC).", "HSE06 single points in our DFT code, with a search for lower electronic states (96 atoms): 77 s on one H200.", "r²SCAN+rVV10 single points in our DFT code, with a search for lower electronic states, 2 runs (96 atoms): 196 to 248 s each on 8 vCPUs (AMD EPYC).", "r²SCAN+rVV10 single points in our DFT code, with a search for lower electronic states (96 atoms): 281 s on 16 vCPUs (AMD EPYC).", "HSE06 single points in our DFT code, with a search for lower electronic states (96 atoms): 89 s on one H100."]}